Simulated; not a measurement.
{"material": "amorphous SiO₂/largely crystalline HfO₂ with an oxide layer of 75% Sr and 25% V", "family": "dipole layers between amorphous silica and largely crystalline hafnia", "design": {"dopant": "V", "codopant": "Sr", "share": 75}, "added_cations_1e14_per_cm2": {"Sr": 5.44, "V": 1.81}, "method": "Learned potentials made this structure. NEP89 quenched the two films, and PET-MAD relaxed them, and then, with every mass set to 25 u, melted the middle of the stack at 5000 K, held it at 3200 K for 4.5 ps, cooled it to 1400 K in 9 ps and then to 100 K, and relaxed it. r²SCAN at 500 eV (PAW, Γ point, dipole correction) then relaxed it for up to 12 steps, towards 0.12 eV/Å. Atoms tagged 0 stayed where the potentials put them, and those tagged 2 moved as one body. The undoped stacks' and crystalline oxides' values were calculated beforehand in the DFT code, with the same PAW files. A threshold shift is the vacuum step of a blank, which is the same stack with a layer of HfO₂, less this stack's.", "check_against_measurements": "This method missed its check: for six elements, differences between mean shifts were 0.32 V off, where 0.25 was allowed and predicting no change gives 0.44. That supports a large change's direction, and not its size. The other quantities are unchecked. Measured with Sr alone, in other stacks: the most negative of five caps of unknown dose (Kirsch et al., Applied Physics Letters, 2008), whose shifts were 0.25 to 0.6 V in size (Sivasubramani et al., VLSI Symposium 2007). No measured shift was compared for V.", "limits": "There is no silicon channel, gate metal or fixed charge, and the layer was put at the interface by hand. The potentials have no explicit long-range electrostatics. PET-MAD's energies favour large dipoles more than r²SCAN's do, so it probably exaggerates differences between layers. The slab's free faces can set its gap. The melt's height is fixed by an assumed volume for each oxide, which the added thickness mostly repeats.", "note": "This is one small glass. Its step scatters from glass to glass by 0.6 to 1.2 V, depending on the layer, so only the mean of many is a prediction. A state's shares are as the DFT code divides it among the atoms, and another division would give other shares.", "zero_of_the_shifts": "The blank only adds HfO₂ to HfO₂, which should shift nothing, yet its vacuum step lies 0.26 ± 0.05 V from that of the stack with no layer, for an unknown cause. So the zero of these shifts is unsure by about that much, and those from the blank were mostly more negative than the measured ones.", "threshold_shift_of_all_cells_V": {"mean": -0.966, "standard_error": 0.083, "cells": 128, "mean_from_the_stack_with_no_layer": -0.702}, "r2SCAN": {"vacuum_step_hafnia_less_silica_eV": -0.564, "slab_gap_eV": 2.965, "highest_filled_state_shares": {"O": 0.95, "Si": 0.04, "Hf": 0.0, "Sr": 0.01, "V": 0.0}, "lowest_empty_state_shares": {"O": 0.28, "Si": 0.0, "Hf": 0.03, "Sr": 0.02, "V": 0.68}, "threshold_shift_V": 0.109, "largest_force_left_eV_per_angstrom": 0.083, "dopants": {"Sr": {"effective_coordination_number": 5.66, "oxygen_bond_angstrom": 2.554, "share_of_its_oxygens_on_Si": 0.5, "share_of_its_oxygens_on_Hf": 0.43}, "V": {"effective_coordination_number": 3.86, "oxygen_bond_angstrom": 1.725, "share_of_its_oxygens_on_Si": 0.0, "share_of_its_oxygens_on_Hf": 0.62}}, "Si_O_Si_bridges": 45, "oxygens_on_one_Si": 6, "O_O_bonds": 0}, "structure_from_the_learned_potentials": {"cell_angstrom": [10.5, 10.5, 30.0], "elements": "O O Si Si Si O O O Si O O Si O O Si O Si O Si Si O O O O O Si O Si O O O O Si O Si Si O O Si O O O O Si O O O O O O Si O O Si O O O O O O Si O Si O Si Si O O O Si Si O O O O O O O Hf O O Hf O Hf O Hf Hf O Hf O Hf Hf O O Hf O O O Hf O O O O O O Hf O O Hf O O Hf O O Hf O Hf O Hf O Hf Hf Hf O Hf O Hf O O O Hf O O O O O O O O O Hf O O Hf Sr Sr O O O O O O Sr O O Sr O Sr V Sr V O O", "tags": "1110001110011001101110100001111000000010001001111010111100111110101110002211112111212211122112112221222112211121111121111221221112121211221111121111111111111111111", "positions_angstrom": [[4.35, 9.43, 11.018], [9.597, 0.636, 10.983], [0.786, 6.168, 11.431], [5.177, 0.056, 7.169], [10.236, 8.836, 7.554], [8.065, 0.122, 8.868], [2.752, 3.593, 12.757], [1.635, 0.34, 11.005], [6.242, 0.804, 12.919], [1.141, 4.42, 7.948], [4.697, 5.555, 5.988], [1.476, 3.325, 11.906], [5.75, 2.377, 13.144], [2.021, 5.082, 5.583], [1.091, 3.98, 6.382], [1.886, 6.736, 12.457], [4.33, 9.109, 12.611], [6.965, 6.523, 7.131], [9.054, 10.02, 9.98], [4.888, 4.803, 9.826], [1.199, 6.281, 9.864], [5.476, 10.496, 8.732], [8.134, 6.72, 9.546], [4.266, 1.364, 6.77], [8.49, 2.088, 7.139], [3.159, 6.142, 6.114], [2.283, 10.496, 5.798], [5.038, 0.238, 10.274], [0.461, 4.639, 11.855], [1.655, 2.795, 10.352], [5.253, 6.211, 10.6], [9.384, 10.019, 6.759], [2.674, 8.983, 6.312], [4.204, 9.258, 6.889], [2.622, 1.268, 6.782], [8.585, 3.684, 6.795], [8.774, 4.814, 7.976], [2.877, 6.382, 7.701], [2.32, 1.374, 9.938], [6.706, 0.15, 6.562], [2.934, 7.616, 5.43], [1.292, 8.655, 7.143], [0.258, 10.199, 13.265], [8.154, 0.487, 7.29], [1.854, 2.555, 6.203], [8.319, 8.928, 10.959], [3.281, 4.749, 9.615], [7.846, 3.732, 12.295], [5.55, 3.65, 10.756], [9.471, 7.399, 7.362], [6.289, 3.653, 12.226], [7.084, 4.106, 6.204], [7.389, 6.822, 12.082], [0.364, 0.672, 12.017], [6.272, 0.628, 11.269], [5.13, 7.714, 12.829], [10.009, 3.853, 5.949], [5.543, 4.683, 8.352], [2.94, 8.878, 13.419], [9.903, 7.014, 11.624], [8.444, 7.312, 10.976], [5.616, 5.045, 12.949], [2.26, 7.434, 13.883], [2.164, 1.002, 8.342], [5.801, 6.439, 12.111], [2.068, 5.464, 8.764], [0.479, 2.202, 12.612], [3.908, 1.391, 10.238], [7.417, 0.224, 13.805], [8.352, 6.4, 7.994], [6.032, 5.204, 6.878], [10.206, 9.215, 9.135], [9.341, 3.303, 22.926], [1.836, 10.163, 22.307], [2.077, 1.78, 20.763], [4.575, 3.578, 19.579], [7.553, 9.167, 20.757], [9.812, 0.301, 19.03], [3.278, 8.564, 22.755], [7.439, 4.532, 20.825], [4.929, 6.929, 18.748], [8.683, 9.048, 18.912], [9.92, 8.647, 24.57], [5.732, 3.57, 21.34], [1.866, 1.568, 24.232], [3.047, 1.527, 22.569], [4.523, 6.86, 16.426], [4.868, 5.681, 21.362], [7.808, 6.732, 16.465], [4.095, 3.345, 22.721], [8.653, 1.384, 22.721], [0.597, 0.032, 20.596], [7.7, 7.035, 19.172], [6.777, 4.719, 23.466], [5.892, 10.4, 21.627], [9.112, 8.156, 17.154], [9.732, 6.997, 22.684], [7.179, 7.71, 24.497], [5.903, 6.583, 23.545], [0.054, 1.536, 16.715], [9.846, 10.138, 22.43], [1.471, 3.519, 22.432], [1.947, 8.615, 24.385], [10.088, 1.741, 21.189], [4.322, 0.352, 18.057], [0.593, 6.89, 24.145], [1.69, 6.779, 22.447], [7.654, 0.036, 17.873], [6.151, 7.471, 20.436], [2.227, 5.016, 20.58], [1.859, 4.994, 24.455], [3.519, 1.683, 19.193], [6.2, 7.942, 16.079], [6.085, 5.252, 16.273], [8.796, 1.714, 17.895], [4.602, 1.382, 20.886], [8.686, 5.207, 22.686], [5.213, 9.249, 19.954], [0.7, 3.37, 20.458], [3.476, 8.509, 16.858], [1.004, 6.888, 20.39], [2.99, 5.14, 22.746], [0.478, 3.352, 24.126], [2.142, 10.374, 19.216], [8.349, 8.506, 23.092], [9.862, 1.386, 24.413], [3.499, 8.924, 18.888], [10.051, 5.017, 21.064], [2.858, 8.234, 20.842], [7.346, 10.3, 23.089], [3.667, 5.39, 19.149], [9.882, 5.177, 24.466], [3.457, 5.244, 17.199], [5.363, 8.355, 22.308], [7.373, 6.873, 22.067], [10.412, 8.601, 20.151], [3.908, 6.73, 23.807], [4.274, 10.488, 22.993], [10.379, 6.098, 18.914], [8.753, 6.427, 14.842], [8.711, 5.061, 19.282], [6.89, 1.902, 21.777], [0.813, 4.109, 15.986], [0.654, 10.236, 24.019], [1.649, 10.248, 15.27], [5.874, 10.479, 16.217], [2.558, 2.037, 15.981], [4.916, 10.397, 13.424], [7.12, 2.966, 18.387], [1.909, 2.998, 18.528], [5.492, 2.648, 16.282], [2.267, 7.06, 18.812], [0.864, 6.479, 16.792], [1.012, 7.87, 14.786], [8.108, 2.686, 16.063], [3.934, 3.906, 14.725], [9.723, 3.231, 19.007], [9.303, 4.051, 14.064], [1.298, 2.74, 16.824], [8.976, 8.687, 13.778], [6.785, 3.568, 16.795], [8.372, 5.015, 17.321], [3.337, 6.545, 14.749]]}, "structure_after_r2SCAN": {"cell_angstrom": [10.5, 10.5, 30.0], "elements": "O O Si Si Si O O O Si O O Si O O Si O Si O Si Si O O O O O Si O Si O O O O Si O Si Si O O Si O O O O Si O O O O O O Si O O Si O O O O O O Si O Si O Si Si O O O Si Si O O O O O O O Hf O O Hf O Hf O Hf Hf O Hf O Hf Hf O O Hf O O O Hf O O O O O O Hf O O Hf O O Hf O O Hf O Hf O Hf O Hf Hf Hf O Hf O Hf O O O Hf O O O O O O O O O Hf O O Hf Sr Sr O O O O O O Sr O O Sr O Sr V Sr V O O", "tags": "1110001110011001101110100001111000000010001001111010111100111110101110002211112111212211122112112221222112211121111121111221221112121211221111121111111111111111111", "positions_angstrom": [[4.323, 9.439, 10.948], [9.602, 0.65, 10.965], [0.723, 6.207, 11.312], [5.177, 0.056, 7.169], [10.236, 8.836, 7.554], [8.065, 0.122, 8.868], [2.734, 3.638, 12.567], [1.64, 0.372, 11.019], [6.23, 0.819, 12.848], [1.141, 4.42, 7.948], [4.697, 5.555, 5.988], [1.421, 3.367, 11.785], [5.746, 2.387, 13.078], [2.021, 5.082, 5.583], [1.091, 3.98, 6.382], [1.889, 6.797, 12.233], [4.298, 9.118, 12.534], [6.965, 6.523, 7.131], [9.056, 10.028, 9.975], [4.856, 4.809, 9.803], [1.124, 6.321, 9.752], [5.476, 10.496, 8.732], [8.101, 6.744, 9.529], [4.266, 1.364, 6.77], [8.49, 2.088, 7.139], [3.159, 6.142, 6.114], [2.283, 10.496, 5.798], [5.014, 0.259, 10.247], [0.411, 4.679, 11.735], [1.588, 2.798, 10.252], [5.231, 6.221, 10.552], [9.384, 10.019, 6.759], [2.674, 8.983, 6.312], [4.204, 9.258, 6.889], [2.622, 1.268, 6.782], [8.585, 3.684, 6.795], [8.774, 4.814, 7.976], [2.877, 6.382, 7.701], [2.306, 1.387, 9.926], [6.706, 0.15, 6.562], [2.934, 7.616, 5.43], [1.292, 8.655, 7.143], [0.248, 10.279, 13.274], [8.154, 0.487, 7.29], [1.854, 2.555, 6.203], [8.287, 8.961, 10.945], [3.248, 4.756, 9.628], [7.809, 3.73, 12.09], [5.466, 3.627, 10.709], [9.471, 7.399, 7.362], [6.256, 3.653, 12.136], [7.084, 4.106, 6.204], [7.345, 6.853, 12.046], [0.357, 0.715, 12.008], [6.265, 0.641, 11.213], [5.08, 7.718, 12.765], [10.009, 3.853, 5.949], [5.543, 4.683, 8.352], [2.9, 8.902, 13.322], [9.864, 7.05, 11.574], [8.4, 7.348, 10.956], [5.609, 5.043, 12.879], [2.192, 7.447, 13.684], [2.164, 1.002, 8.342], [5.773, 6.447, 12.062], [2.068, 5.464, 8.764], [0.439, 2.27, 12.538], [3.892, 1.417, 10.225], [7.39, 0.231, 13.741], [8.352, 6.4, 7.994], [6.032, 5.204, 6.878], [10.206, 9.215, 9.135], [9.142, 3.216, 22.536], [1.636, 10.076, 21.917], [1.878, 1.695, 20.372], [4.404, 3.498, 19.22], [7.369, 9.06, 20.374], [9.669, 0.211, 18.63], [3.079, 8.476, 22.366], [7.24, 4.464, 20.442], [4.74, 6.849, 18.393], [8.517, 8.982, 18.542], [9.72, 8.56, 24.18], [5.549, 3.493, 20.981], [1.667, 1.481, 23.842], [2.848, 1.44, 22.179], [4.396, 6.803, 16.17], [4.672, 5.6, 20.99], [7.672, 6.648, 16.178], [3.896, 3.258, 22.332], [8.453, 1.297, 22.331], [0.402, -0.042, 20.219], [7.499, 6.945, 18.719], [6.577, 4.632, 23.076], [5.69, 10.313, 21.251], [8.971, 8.145, 16.762], [9.533, 6.91, 22.295], [6.979, 7.623, 24.107], [5.704, 6.496, 23.155], [-0.076, 1.489, 16.373], [9.647, 10.051, 22.04], [1.271, 3.432, 22.042], [1.748, 8.528, 23.996], [9.883, 1.659, 20.793], [4.11, 0.282, 17.687], [0.393, 6.802, 23.756], [1.49, 6.692, 22.057], [7.481, -0.017, 17.559], [5.981, 7.393, 20.048], [2.026, 4.939, 20.208], [1.659, 4.907, 24.065], [3.337, 1.627, 18.818], [6.064, 7.856, 15.779], [5.951, 5.167, 16.0], [8.651, 1.642, 17.537], [4.389, 1.274, 20.499], [8.486, 5.12, 22.297], [5.039, 9.172, 19.57], [0.519, 3.295, 20.081], [3.326, 8.457, 16.521], [0.809, 6.814, 20.011], [2.79, 5.053, 22.356], [0.279, 3.264, 23.736], [1.939, 10.297, 18.812], [8.149, 8.419, 22.702], [9.662, 1.299, 24.024], [3.308, 8.861, 18.544], [9.849, 4.922, 20.678], [2.664, 8.163, 20.459], [7.146, 10.213, 22.7], [3.483, 5.302, 18.809], [9.683, 5.09, 24.077], [3.321, 5.136, 16.869], [5.163, 8.268, 21.918], [7.175, 6.788, 21.677], [10.226, 8.523, 19.782], [3.708, 6.643, 23.417], [4.074, 10.4, 22.604], [10.17, 6.042, 18.552], [8.683, 6.373, 14.596], [8.526, 4.956, 18.908], [6.685, 1.817, 21.387], [0.679, 4.073, 15.631], [0.454, 10.149, 23.63], [1.652, 10.158, 15.278], [5.721, 10.379, 15.935], [2.432, 2.019, 15.688], [4.898, 10.406, 13.338], [7.009, 2.924, 18.092], [1.75, 2.982, 18.178], [5.328, 2.552, 16.063], [2.084, 6.98, 18.44], [0.683, 6.391, 16.45], [0.91, 7.847, 14.548], [7.939, 2.588, 15.745], [3.837, 3.885, 14.55], [9.577, 3.155, 18.618], [9.234, 4.01, 13.878], [1.145, 2.711, 16.484], [8.988, 8.739, 13.803], [6.634, 3.488, 16.494], [8.269, 4.898, 16.939], [3.219, 6.486, 14.507]]}, "run_times": ["melt and quench of 2 cells with the learned potential PET-MAD, 64 runs (163 atoms): 2,560 to 5,248 s each on 4 vCPUs (AMD EPYC, Intel Xeon).", "r²SCAN relaxation, 128 runs (163 atoms): 107 to 1,574 s each on 16 vCPUs (AMD EPYC, Intel Xeon).", "HSE06 single point, 4 runs (163 atoms): 439 to 1,027 s each on 16 vCPUs (AMD EPYC, Intel Xeon)."]}